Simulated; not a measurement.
{"formula": "Cs4AuBr7", "space_group": "C2/m", "property": "plasma frequency and Fermi velocity", "method": {"name": "r²SCAN+rVV10", "program": "The DFT code and BoltzTraP2 26.3.1", "known_error": "In our tests on 28 metals, its plasma frequencies missed the measured ones by 13% in the median and were mostly too high, most of all in the magnets Fe and FeSn, at 1.7 and 2.6 times the measured."}, "caution": "Some of these results are doubtful; see the notes after them.", "structure": {"cell": {"a": 18.124, "b": 5.518, "c": 11.53, "beta": 119.15}, "sites": [["Cs", "4i", 0.2813, 0, 0.7088], ["Cs", "4i", 0.4446, 0, 0.2608], ["Au", "2a", 0, 0, 0], ["Br", "2b", 0, 0.5, 0], ["Br", "4i", 0.0695, 0, 0.2425], ["Br", "4i", 0.2385, 0, 0.9918], ["Br", "4i", 0.3501, 0, 0.4612]], "relaxed_in": "r²SCAN+rVV10", "starting_structure": "a calculated one from the Alexandria database"}, "values": {"plasma_frequency_eV": null, "rms_fermi_velocity_1e5_m_per_s": null, "resistivity_times_mean_free_path_1e-16_ohm_m2": null}, "ground_state": {"method": "r²SCAN+rVV10", "program": "dft", "energy_above_hull_meV_per_atom": 83, "magnetic_order": "none"}, "notes_on_the_results": {"notes": ["The sums over the Fermi surface are at 300 K, without spin–orbit coupling. The plasma frequency is Drude's, unscreened. All electrons are taken to have one mean free path λ, which isn't calculated. Correlations that make electrons heavier are left out. The figures below failed a check, so they are only a guide, and aren't given as values.", "The plasma frequency is 2.34 eV along b and 0.04 across that direction, with a root mean square of 1.35. The root-mean-square velocity is 6.34 × 10⁵ m/s. On their own k-mesh, these sums have 0.073 states per eV and atom at the Fermi level.", "The resistivity times λ is 66.0 × 10⁻¹⁶ Ω m² along b and over 100000 across that direction, with a harmonic mean of 198. A product of over 999 isn't given as a value, since it is only rough, and the k-mesh's noise can make it far too low.", "These figures aren't quite converged: between the two densest k-meshes that were used, the lowest, the middle and the highest plasma frequency differ by 0.03, 0.03 and 0.14 eV, and their root mean square by 6%.", "A plasma frequency under 0.2 eV may be mostly the k-mesh's noise.", "These figures fail our check of the slopes at some points, where the interpolated ones are about 29% too shallow.", "The remaining notes are on the crystal's structure and ground state.", "The ground state's bands, in r²SCAN+rVV10, touch or overlap only slightly, and that functional can close a real gap."]}, "run_times": {"this_property": ["r²SCAN+rVV10 single point with band energies, 42 runs (12 atoms, 48 k-points): from 14 s (bands at 50 k-points) to 1.7 min (bands at 782 k-points) on 16 vCPUs (Intel Xeon), summing to 35 min.", "BoltzTraP2, band interpolation and Boltzmann transport, 5 runs (12 atoms, 2 bands): from 2 s (50 irreducible k-points) to 21 s (2,318 irreducible k-points) on 4 vCPUs (AMD EPYC), summing to 30 s.", "BoltzTraP2, band interpolation and Boltzmann transport, 2 runs (12 atoms, 2 bands): 2.5 min (7,031 irreducible k-points) and 9.8 min (14,744 irreducible k-points) on 32 vCPUs (AMD EPYC).", "Together these used 16 vCPU-hours."]}}